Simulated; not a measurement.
{"formula": "RbBa2Mg2F9", "space_group": "R3m", "property": "Bader charges", "method": {"name": "r²SCAN, with Bader's analysis of the density", "program": "our DFT code", "known_error": "In our tests on over 100 crystals, our DFT code's and VASP's mean charges of an element differed by 0.01 e in the median, and by about 0.3 e at most, in perchlorates, where our DFT code's match a calculation with all the electrons."}, "notes": ["A Bader charge is not an oxidation state: in a salt it's usually smaller, and in an alloy it also counts how the atoms share the space.", "Our own script averages the atoms' charges, and gives any maximum of the density on a bond between two like atoms of a non-metal or metalloid to those atoms.", "The remaining notes are on the crystal's structure and ground state.", "The gap of a halide in r²SCAN is typically 25 to 35% too narrow, by our tests."], "structure": {"cell": {"a": 5.774, "c": 20.891}, "sites": [["Rb", "3a", 0, 0, 0], ["Ba", "3a", 0, 0, 0.2129], ["Ba", "3a", 0, 0, 0.4174], ["Mg", "3a", 0, 0, 0.6056], ["Mg", "3a", 0, 0, 0.8226], ["F", "9b", 0.1632, 0.8368, 0.5444], ["F", "9b", 0.164, 0.836, 0.3166], ["F", "9b", 0.1667, 0.8333, 0.7763]], "relaxed_in": "r²SCAN", "starting_structure": "a calculated one, made by putting other elements into a structure from the Materials Project or the Crystallography Open Database and relaxing it with the learned potential PET-OMat"}, "values": {"mean_charges_e": {"Rb": 0.9, "Ba": 1.73, "Mg": 1.79, "F": -0.88}, "mean_basin_volumes_Å3": {"Rb": 21.6, "Ba": 22.5, "Mg": 4.5, "F": 13.9}}, "ground_state": {"method": "r²SCAN", "program": "our DFT code", "energy_above_hull_meV_per_atom": 11, "magnetic_order": "none"}, "run_times": {"this_property": ["Our DFT code, r²SCAN single point with Bader charges (14 atoms, 196 k-points): 26 s on 4 vCPUs (Intel Xeon)."]}}